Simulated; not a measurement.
{"formula": "KI", "space_group": "Fm-3m", "property": "the gap and the moments in a hybrid functional", "method": {"name": "a hybrid functional, starting from the crystal as relaxed in r²SCAN+rVV10", "program": "dft", "settings": {"hybrid": "r2SCANh"}, "run_in": "r²SCANh", "as_run": ["The DFT code calculated the crystal as relaxed in r²SCAN+rVV10, with no atom moved, in r²SCANh, which has 10% exact exchange at every range, with the rest of exchange and correlation from r²SCAN."], "in_general": "Bands and any moments are made self-consistent in the hybrid from the ground state's magnetic order, with atoms held and without spin–orbit coupling. The less a crystal screens, the more exact exchange it needs. In our tests against 125 nonmagnetic solids' measured gaps, HSE06 was mostly nearer where PBE0 gave under 5 eV, which averaged 0.5 too wide. PBE0 was nearer above. Beyond 6.5 eV both fell short. The DFT code gives the levels and the moments, and our own scripts find the band edges among them.", "caveats": ["Spin–orbit coupling, which is left out, may narrow this gap. In our tests on 207 iodides, pooled over methods from PBE and r²SCAN to hybrids and G₀W₀, it took 0.2 eV off the gap in the median, and up to 0.5."]}, "notes": ["The DFT code calculated the crystal as relaxed in r²SCAN+rVV10, with no atom moved, in r²SCANh, which has 10% exact exchange at every range, with the rest of exchange and correlation from r²SCAN."], "structure": {"cell": {"a": 7.006}, "sites": [["K", "4a", 0, 0, 0], ["I", "4b", 0.5, 0.5, 0.5]], "relaxed_in": "r²SCAN+rVV10", "starting_structure": "a measured one from the Crystallography Open Database"}, "values": {"band_gap_by_r²SCANh_in_eV": 5.23}, "notes_on_the_results": {"notes": ["Band gap (r²SCANh): 5.23 eV, direct, at Γ. Spin–orbit coupling, which is left out, may narrow this gap. In our tests on 207 iodides, pooled over methods from PBE and r²SCAN to hybrids and G₀W₀, it took 0.2 eV off the gap in the median, and up to 0.5. r²SCAN+rVV10's own gap is 4.58 eV, and direct."]}, "run_times": {"this_calculation": ["r²SCANh single point (2 atoms, 4×4×4 k-mesh): 2 s on 16 vCPUs (Intel Xeon)."]}}